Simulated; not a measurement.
{"formula": "RuIn3", "space_group": "P4_2/mnm", "property": "relaxed structure and ground state", "method": {"name": "BEEF-vdW", "program": "VASP 6.6.1", "in_general": "The crystal is relaxed with density functional theory in VASP, a plane-wave PAW code, using BEEF-vdW, a nonlocal van der Waals functional that was trained on molecules, solids and surfaces, with spin. DFT starts from a learned potential's guess (PET-MAD or PET-OMat) where that lies near the starting structure, and from the starting structure too where the guess goes far. A few collinear magnetic orders are tried wherever a moment survives, and the relaxation keeps the starting symmetry unless such an order lowers it. All this is at 0 K, for perfectly ordered crystals, without zero-point energy, spin–orbit coupling or a Hubbard U. VASP gives the energies, forces and stresses, and our own optimiser moves the atoms and the cell, with the stress corrected for the finite cutoff."}, "structure": {"cell": {"a": 7.138, "c": 7.403}, "sites": [["Ru", "4f", 0.155, 0.155, 0], ["In", "4c", 0, 0.5, 0], ["In", "8j", 0.3443, 0.3443, 0.2627]], "relaxed_in": "BEEF-vdW", "starting_structure": "a calculated one from the Materials Project", "before_relaxation": {"space_group": "P4_2/mnm", "cell": {"a": 7.029, "c": 7.314}, "sites": [["Ru", "4f", 0.1559, 0.1559, 0], ["In", "4c", 0, 0.5, 0], ["In", "8j", 0.3447, 0.3447, 0.2635]]}}, "values": {"volume_Å3_per_atom": 23.58, "density_g_per_cm3": 7.85, "formation_energy_eV_per_atom": -0.109, "band_gap_eV": 0.24, "least_direct_gap_eV": 0.59, "magnetic_order": "none"}, "notes_on_the_results": {"notes": ["Relaxed RuIn₃: space group P4_2/mnm, 16 atoms in the primitive cell, 23.58 Å³ per atom, 7.85 g/cm³", "Neighbours: Ru has 8 In (2 at 2.70, 2 at 2.73 and 4 at 2.83 Å) and 1 Ru at 3.13 Å. In1 has 2 Ru at 2.70 Å (180° apart) and 8 In (4 at 3.22 and 4 at 3.33 Å). In2 has 3 Ru (1 at 2.73 and 2 at 2.83 Å) and 6 In at 3.14 to 3.51 Å.", "Formation energy: −0.109 eV per atom, from hcp Ru (space group P6_3/mmc) and tetragonal In (space group I4/mmm).", "Magnetism: no moments survive from a start with parallel spins.", "Band gap (BEEF-vdW): 0.24 eV, indirect, from a point near k = (0.45, 0.45, 0.5) to a point near k = (0, 0, 0.36). The least direct gap is 0.59 eV, at a point near k = (0.43, 0.43, 0). Here k is in the reciprocal axes of the conventional cell."]}, "run_times": {"this_calculation": ["VASP, BEEF-vdW single point, 3 runs (16 atoms): from 2.0 min (3×3×3 k-mesh, spin-polarised, light settings) to 3.3 min (64 k-points) on 32 vCPUs, summing to 8.5 min.", "The learned potential PET-OMat, finite-difference Hessian to precondition DFT's relaxation (16 atoms): 9 s on 4 vCPUs (Intel Xeon).", "VASP, BEEF-vdW relaxation (16 atoms, 36 k-points, 3 steps): 8.9 min on 32 vCPUs (AMD EPYC).", "VASP, BEEF-vdW single point with band energies (16 atoms, 54 k-points, bands at 135 k-points): 14 min on 32 vCPUs (Intel Xeon).", "Together these used 17 vCPU-hours."]}}